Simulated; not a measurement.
{"material": "amorphous SiO₂/largely crystalline HfO₂ with an oxide layer of 50% V and 50% Zr", "family": "dipole layers between amorphous silica and largely crystalline hafnia", "design": {"dopant": "V", "codopant": "Zr", "share": 50}, "added_cations_1e14_per_cm2": {"V": 3.63, "Zr": 3.63}, "method": "Learned potentials made this structure. NEP89 quenched the two films, and PET-MAD relaxed them, and then, with every mass set to 25 u, melted the middle of the stack at 5000 K, held it at 3200 K for 4.5 ps, cooled it to 1400 K in 9 ps and then to 100 K, and relaxed it. r²SCAN at 500 eV (PAW, Γ point, dipole correction) then relaxed it for up to 12 steps, towards 0.12 eV/Å. Atoms tagged 0 stayed where the potentials put them, and those tagged 2 moved as one body. The undoped stacks' and crystalline oxides' values were calculated beforehand in the DFT code, with the same PAW files. A threshold shift is the vacuum step of a blank, which is the same stack with a layer of HfO₂, less this stack's.", "check_against_measurements": "This method missed its check: for six elements, differences between mean shifts were 0.32 V off, where 0.25 was allowed and predicting no change gives 0.44. That supports a large change's direction, and not its size. The other quantities are unchecked. No measured shift was compared for V. No measured shift was compared for Zr.", "limits": "There is no silicon channel, gate metal or fixed charge, and the layer was put at the interface by hand. The potentials have no explicit long-range electrostatics. PET-MAD's energies favour large dipoles more than r²SCAN's do, so it probably exaggerates differences between layers. The slab's free faces can set its gap. The melt's height is fixed by an assumed volume for each oxide, which the added thickness mostly repeats.", "note": "This is one small glass. Its step scatters from glass to glass by 0.6 to 1.2 V, depending on the layer, so only the mean of many is a prediction. A state's shares are as the DFT code divides it among the atoms, and another division would give other shares.", "zero_of_the_shifts": "The blank only adds HfO₂ to HfO₂, which should shift nothing, yet its vacuum step lies 0.26 ± 0.05 V from that of the stack with no layer, for an unknown cause. So the zero of these shifts is unsure by about that much, and those from the blank were mostly more negative than the measured ones. This layer's mean shift is negative from the blank and positive from the stack with no layer, so the calculation doesn't show which way it moves a threshold.", "threshold_shift_of_all_cells_V": {"mean": -0.211, "standard_error": 0.069, "cells": 127, "mean_from_the_stack_with_no_layer": 0.052}, "r2SCAN": {"vacuum_step_hafnia_less_silica_eV": -1.827, "slab_gap_eV": 1.948, "highest_filled_state_shares": {"Si": 0.02, "O": 0.96, "Hf": 0.0, "V": 0.01, "Zr": 0.01}, "lowest_empty_state_shares": {"Si": 0.0, "O": 0.27, "Hf": 0.04, "V": 0.68, "Zr": 0.01}, "threshold_shift_V": 0.299, "largest_force_left_eV_per_angstrom": 0.506, "dopants": {"V": {"effective_coordination_number": 3.95, "oxygen_bond_angstrom": 1.729, "share_of_its_oxygens_on_Si": 0.12, "share_of_its_oxygens_on_Hf": 0.53}, "Zr": {"effective_coordination_number": 5.11, "oxygen_bond_angstrom": 2.066, "share_of_its_oxygens_on_Si": 0.48, "share_of_its_oxygens_on_Hf": 0.29}}, "Si_O_Si_bridges": 42, "oxygens_on_one_Si": 13, "O_O_bonds": 0}, "structure_from_the_learned_potentials": {"cell_angstrom": [10.5, 10.5, 30.0], "elements": "Si O O O O O O O O O Si O Si O O Si Si Si O O O O Si O O O O O Si O O Si O O O Si Si O O O O O O O O Si O Si O O Si Si Si O Si Si Si Si O O Si O O Si O O O Si O O Si O O O Hf Hf Hf O O Hf Hf O O O O Hf O O O Hf O O Hf O O O Hf O O Hf Hf Hf O Hf O O O O Hf O Hf O O O Hf Hf O O O O Hf O Hf O Hf O O O O Hf O O O O O O O Hf O O O O Hf Hf V O V O O O O O V O O O O O Zr O O V Zr O O Zr Zr O O O", "tags": "10111111100010110000100100100100111111000100100010111111100011001100011121121111111122221112121212122121122122222111212221212212122211211121122211111111111111111111111111", "positions_angstrom": [[6.384, 4.814, 13.145], [1.604, 3.578, 8.795], [9.051, 1.682, 9.697], [0.748, 2.696, 10.896], [7.648, 5.554, 12.444], [8.124, 9.803, 10.141], [7.509, 10.319, 12.761], [5.634, 4.451, 10.253], [5.597, 9.712, 10.854], [5.848, 6.997, 9.158], [1.526, 3.075, 7.262], [8.261, 9.441, 5.531], [0.056, 2.269, 13.36], [1.726, 1.472, 7.197], [6.069, 9.298, 14.599], [9.792, 8.013, 15.69], [8.939, 3.014, 6.177], [4.393, 4.19, 7.204], [9.164, 0.213, 7.654], [5.529, 4.785, 6.146], [4.458, 1.459, 10.407], [5.599, 0.946, 6.36], [9.341, 0.075, 6.036], [3.543, 10.358, 13.825], [7.541, 5.536, 7.715], [2.897, 3.779, 6.599], [3.574, 3.301, 18.984], [0.413, 10.182, 5.775], [8.28, 0.438, 8.975], [1.825, 6.482, 12.327], [4.138, 5.215, 8.437], [7.196, 8.347, 6.163], [0.679, 5.382, 10.321], [7.289, 7.981, 11.855], [0.503, 0.107, 10.292], [7.552, 10.018, 14.363], [1.498, 9.472, 9.677], [6.098, 5.25, 14.674], [1.435, 9.415, 8.015], [3.192, 10.084, 6.126], [8.231, 4.339, 5.474], [9.594, 1.549, 12.262], [5.116, 2.912, 7.9], [6.744, 0.899, 8.689], [8.33, 6.586, 9.927], [7.1, 5.345, 6.156], [7.702, 2.66, 7.201], [7.386, 6.855, 8.659], [2.961, 9.76, 10.298], [7.171, 6.848, 5.476], [1.479, 3.989, 10.327], [4.892, 5.796, 9.735], [10.232, 1.453, 10.769], [6.487, 3.252, 12.726], [4.416, 10.403, 9.968], [8.263, 6.741, 11.549], [7.101, 9.51, 11.398], [1.708, 10.411, 6.758], [7.702, 8.119, 7.693], [9.097, 1.572, 5.385], [3.302, 5.607, 12.148], [4.905, 5.164, 12.485], [4.488, 10.1, 8.355], [6.295, 1.896, 7.498], [1.011, 8.019, 10.183], [0.584, 8.848, 16.241], [5.653, 8.899, 6.181], [4.717, 10.113, 6.746], [10.487, 3.394, 6.688], [2.843, 4.167, 11.286], [0.714, 6.776, 11.148], [3.818, 6.459, 10.778], [4.638, 5.981, 24.614], [9.175, 7.04, 19.993], [5.078, 6.446, 19.22], [6.077, 9.484, 23.088], [0.509, 2.411, 16.411], [0.331, 3.876, 13.375], [10.293, 6.916, 14.612], [5.454, 0.764, 20.16], [2.194, 7.53, 20.4], [8.737, 2.559, 20.866], [6.058, 2.492, 20.967], [8.765, 9.546, 21.117], [2.196, 5.983, 24.563], [0.826, 2.483, 23.082], [9.889, 9.483, 24.614], [4.962, 0.734, 22.796], [3.044, 5.24, 13.863], [3.155, 0.944, 17.694], [10.036, 0.752, 19.798], [10.211, 7.733, 22.8], [2.233, 8.252, 17.176], [4.963, 7.732, 22.801], [1.092, 5.934, 21.0], [10.212, 4.234, 22.798], [10.084, 2.869, 19.326], [2.196, 2.483, 24.556], [0.704, 4.307, 16.111], [8.743, 4.231, 24.191], [6.08, 2.483, 23.093], [7.299, 4.136, 20.499], [9.889, 5.982, 24.614], [7.55, 7.929, 20.527], [2.506, 6.684, 15.934], [4.962, 4.232, 22.8], [2.238, 0.73, 22.601], [5.186, 7.392, 16.286], [0.828, 5.984, 23.088], [2.196, 9.486, 24.561], [3.49, 4.23, 24.188], [7.447, 2.485, 24.57], [7.49, 4.228, 22.607], [1.154, 7.262, 18.638], [2.275, 4.309, 20.396], [9.97, 6.125, 18.524], [7.49, 0.738, 22.607], [8.76, 4.465, 19.138], [7.489, 7.732, 22.606], [4.637, 9.482, 24.612], [3.49, 0.731, 24.186], [5.911, 4.504, 19.145], [6.077, 5.981, 23.09], [6.537, 7.678, 18.904], [3.491, 7.731, 24.19], [7.447, 9.486, 24.561], [6.032, 9.524, 20.972], [2.24, 4.234, 22.602], [1.211, 9.276, 20.976], [8.742, 7.732, 24.19], [9.891, 2.481, 24.611], [10.211, 0.732, 22.796], [0.822, 4.46, 18.978], [9.266, 2.138, 17.558], [4.638, 2.48, 24.615], [2.347, 1.524, 15.876], [1.34, 1.908, 18.318], [1.576, 0.547, 20.221], [7.447, 5.984, 24.563], [1.992, 10.001, 18.445], [4.423, 5.439, 17.602], [2.24, 7.732, 22.606], [0.827, 9.483, 23.086], [8.743, 0.732, 24.191], [4.87, 3.645, 17.813], [10.044, 1.848, 14.835], [8.575, 0.649, 20.704], [3.938, 2.449, 13.308], [8.699, 9.01, 14.956], [6.53, 9.742, 17.164], [9.813, 6.986, 11.923], [3.609, 7.882, 18.961], [2.939, 1.304, 14.053], [6.496, 3.106, 17.166], [7.51, 0.862, 15.278], [5.173, 1.255, 18.133], [1.123, 2.555, 20.896], [3.773, 9.717, 16.614], [4.295, 5.562, 15.529], [6.498, 6.07, 20.974], [9.264, 7.119, 16.972], [5.399, 9.04, 16.169], [7.293, 1.336, 17.17], [3.581, 5.866, 20.541], [1.438, 1.384, 13.187], [4.902, 3.043, 11.524], [1.049, 5.44, 14.468], [4.127, 3.549, 16.267], [7.463, 0.702, 19.364], [3.508, 0.82, 19.989]]}, "structure_after_r2SCAN": {"cell_angstrom": [10.5, 10.5, 30.0], "elements": "Si O O O O O O O O O Si O Si O O Si Si Si O O O O Si O O O O O Si O O Si O O O Si Si O O O O O O O O Si O Si O O Si Si Si O Si Si Si Si O O Si O O Si O O O Si O O Si O O O Hf Hf Hf O O Hf Hf O O O O Hf O O O Hf O O Hf O O O Hf O O Hf Hf Hf O Hf O O O O Hf O Hf O O O Hf Hf O O O O Hf O Hf O Hf O O O O Hf O O O O O O O Hf O O O O Hf Hf V O V O O O O O V O O O O O Zr O O V Zr O O Zr Zr O O O", "tags": "10111111100010110000100100100100111111000100100010111111100011001100011121121111111122221112121212122121122122222111212221212212122211211121122211111111111111111111111111", "positions_angstrom": [[6.434, 4.747, 13.106], [1.604, 3.578, 8.795], [9.068, 1.659, 9.722], [0.805, 2.618, 10.92], [7.674, 5.487, 12.386], [8.112, 9.76, 10.096], [7.549, 10.228, 12.703], [5.551, 4.526, 10.416], [5.579, 9.691, 10.851], [5.848, 6.997, 9.158], [1.526, 3.075, 7.262], [8.261, 9.441, 5.531], [0.067, 1.959, 13.451], [1.726, 1.472, 7.197], [5.961, 9.094, 14.324], [9.598, 7.695, 15.606], [8.939, 3.014, 6.177], [4.393, 4.19, 7.204], [9.164, 0.213, 7.654], [5.529, 4.785, 6.146], [4.371, 1.403, 10.354], [5.599, 0.946, 6.36], [9.341, 0.075, 6.036], [3.722, 10.41, 14.098], [7.541, 5.536, 7.715], [2.897, 3.779, 6.599], [3.298, 2.836, 18.412], [0.413, 10.182, 5.775], [8.28, 0.438, 8.975], [1.841, 6.59, 12.288], [4.138, 5.215, 8.437], [7.196, 8.347, 6.163], [0.612, 5.316, 10.422], [7.236, 7.908, 11.785], [0.517, 0.048, 10.277], [7.465, 9.779, 14.267], [1.49, 9.405, 9.658], [6.306, 4.9, 14.711], [1.435, 9.415, 8.015], [3.192, 10.084, 6.126], [8.231, 4.339, 5.474], [9.636, 1.389, 12.259], [5.116, 2.912, 7.9], [6.744, 0.899, 8.689], [8.348, 6.55, 9.9], [7.1, 5.345, 6.156], [7.702, 2.66, 7.201], [7.386, 6.855, 8.659], [2.956, 9.646, 10.298], [7.171, 6.848, 5.476], [1.452, 3.951, 10.333], [4.866, 5.823, 9.74], [10.266, 1.391, 10.766], [6.358, 3.218, 12.596], [4.386, 10.331, 9.957], [8.262, 6.708, 11.515], [7.094, 9.449, 11.344], [1.708, 10.411, 6.758], [7.702, 8.119, 7.693], [9.097, 1.572, 5.385], [3.23, 5.644, 12.15], [4.857, 5.419, 12.849], [4.488, 10.1, 8.355], [6.295, 1.896, 7.498], [0.968, 7.945, 10.099], [0.396, 8.489, 16.204], [5.653, 8.899, 6.181], [4.717, 10.113, 6.746], [10.487, 3.394, 6.688], [2.849, 4.192, 11.233], [0.689, 6.772, 11.154], [3.839, 6.475, 10.816], [4.346, 5.475, 24.534], [8.891, 6.557, 19.776], [4.827, 5.981, 19.099], [5.785, 8.978, 23.008], [0.266, 2.192, 16.489], [0.386, 3.542, 13.563], [10.121, 6.608, 14.525], [5.139, 0.265, 20.097], [1.874, 7.028, 20.287], [8.389, 2.06, 20.823], [5.765, 1.984, 20.894], [8.481, 9.032, 21.082], [1.904, 5.477, 24.483], [0.534, 1.977, 23.002], [9.597, 8.977, 24.534], [4.67, 0.228, 22.716], [2.811, 5.04, 13.734], [2.94, 0.62, 17.682], [9.753, 0.267, 19.781], [9.919, 7.227, 22.72], [2.037, 7.862, 17.125], [4.671, 7.226, 22.721], [0.815, 5.406, 20.924], [9.92, 3.728, 22.718], [9.757, 2.392, 19.335], [1.904, 1.978, 24.476], [0.217, 4.156, 16.305], [8.451, 3.726, 24.111], [5.788, 1.977, 23.012], [6.954, 3.649, 20.396], [9.597, 5.477, 24.534], [7.303, 7.42, 20.428], [2.271, 6.256, 15.941], [4.67, 3.726, 22.72], [1.946, 0.225, 22.52], [4.899, 7.184, 15.802], [0.536, 5.478, 23.008], [1.904, 8.981, 24.481], [3.198, 3.725, 24.108], [7.155, 1.98, 24.49], [7.198, 3.723, 22.527], [0.867, 6.791, 18.533], [1.961, 3.82, 20.312], [9.708, 5.63, 18.287], [7.198, 0.232, 22.527], [8.448, 3.999, 19.092], [7.197, 7.227, 22.526], [4.345, 8.976, 24.532], [3.198, 0.225, 24.106], [5.521, 3.991, 19.073], [5.785, 5.476, 23.01], [6.242, 7.259, 18.817], [3.199, 7.225, 24.11], [7.155, 8.98, 24.481], [5.729, 9.018, 20.907], [1.948, 3.729, 22.522], [0.946, 8.781, 20.892], [8.45, 7.226, 24.11], [9.599, 1.976, 24.531], [9.919, 0.226, 22.716], [0.53, 3.954, 18.916], [8.994, 1.726, 17.541], [4.346, 1.974, 24.534], [2.188, 1.45, 15.916], [1.021, 1.426, 18.31], [1.31, 0.071, 20.143], [7.155, 5.478, 24.483], [1.849, 9.581, 18.449], [4.551, 5.197, 17.271], [1.948, 7.227, 22.526], [0.535, 8.977, 23.006], [8.451, 0.226, 24.111], [4.647, 3.41, 17.468], [9.994, 1.468, 14.882], [8.285, 0.14, 20.671], [3.802, 2.441, 13.217], [8.557, 8.717, 14.85], [6.266, 9.309, 16.896], [9.789, 7.029, 11.91], [3.332, 7.396, 18.891], [2.926, 1.296, 14.144], [6.172, 2.603, 17.055], [7.402, 0.563, 15.261], [4.964, 0.601, 18.112], [0.814, 2.088, 20.849], [3.481, 9.361, 16.509], [4.355, 5.274, 15.093], [6.213, 5.588, 20.872], [9.012, 6.791, 16.848], [5.099, 8.821, 15.819], [7.048, 0.859, 17.151], [3.271, 5.332, 20.357], [1.449, 1.056, 13.255], [4.761, 2.967, 11.457], [0.926, 5.193, 14.668], [4.012, 3.365, 15.859], [7.199, 0.169, 19.327], [3.205, 0.647, 19.974]]}, "run_times": ["melt and quench of 2 cells with the learned potential PET-MAD, 64 runs (170 atoms): 2,926 to 6,431 s each on 4 vCPUs (AMD EPYC, Intel Xeon).", "r²SCAN relaxation, 128 runs (170 atoms): 110 to 1,240 s each on 16 vCPUs (AMD EPYC, Intel Xeon).", "HSE06 single point, 3 runs (170 atoms): 637 to 2,384 s each on 16 vCPUs (AMD EPYC, Intel Xeon)."]}